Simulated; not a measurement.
{"formula": "BaBi", "space_group": "C2/m", "property": "band gap", "method": {"name": "HSE06, without phonons or spin–orbit coupling, but for the values that name the coupling", "program": "dft", "known_error": "In our tests HSE06 closed several narrow gaps, of up to 0.3 eV, and an optical one of 0.75 eV. A zero can also be false where the real crystal has a lower symmetry."}, "structure": {"cell": {"a": 12.859, "b": 4.904, "c": 5.376, "beta": 101.19}, "sites": [["Ba", "4i", 0.1233, 0, 0.2444], ["Bi", "4i", 0.402, 0, 0.288]], "relaxed_in": "r²SCAN+rVV10", "starting_structure": "a calculated one from the Alexandria database"}, "values": {"band_gap_eV": 0.0, "band_gap_with_spin_orbit_eV": 0.0}, "ground_state": {"method": "r²SCAN+rVV10", "program": "dft", "energy_above_hull_meV_per_atom": 59, "band_gap_eV": 0.0, "band_gap_with_spin_orbit_eV": 0.0, "magnetic_order": "none"}, "notes_on_the_results": {"notes": ["The valence and conduction bands overlap, by at least 0.40 eV.", "When HSE06 is made self-consistent with spin–orbit coupling, any gap is still under 0.05 eV.", "The remaining notes are on the crystal's structure and ground state.", "Another structure of this formula, one from Alexandria in space group P6_3/mmc, lies 29 meV per atom below the crystal.", "Spin–orbit coupling takes the ground state's density of states at the Fermi level from 0.18 to 0.22 per eV per atom."]}, "run_times": {"this_property": ["HSE06 single point with band energies (4 atoms, 100 k-points, bands at 5 k-points): 18 s on 16 vCPUs (Intel Xeon).", "HSE06+SOC single point with band energies (4 atoms, 100 k-points, bands at 1 k-point): 2.6 min on 16 vCPUs (Intel Xeon).", "Together these used 47 vCPU-minutes."]}}